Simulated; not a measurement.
{"formula": "Y2MgPd3Ge4", "space_group": "P-4m2", "property": "electric field gradients and quadrupole couplings", "method": {"name": "r²SCAN", "program": "our DFT code", "known_error": "In our tests on 74 crystals, 83 quadrupole couplings of various elements lay typically 10% from the measured ones, and within 25% four times in five, though small ones can be far off."}, "notes": ["The gradients are for atoms at rest. Vzz is the tensor's principal value of largest size. A coupling is the size of eQVzz/h, for the isotope's tabulated quadrupole moment Q (Stone, IAEA, INDC(NDS)-0833, 2021). A site's number counts its element's sites in the structure's order."], "caution": "Some of these results are doubtful; see the notes after them.", "values": {"sites": {"Y": {"Vzz_1e21_V_per_m2": 5.43, "asymmetry": 0.23}, "Mg": {"Vzz_1e21_V_per_m2": -0.28, "asymmetry": 0.0, "Vzz_axis": "along c", "isotope": "25Mg", "quadrupole_coupling_size_MHz": 1.34, "highest_NQR_line_MHz": 0.403}, "Pd1": {"Vzz_1e21_V_per_m2": -2.58, "asymmetry": 0.0, "isotope": "105Pd", "quadrupole_coupling_size_MHz": 41.1, "highest_NQR_line_MHz": 12.3}, "Pd2": {"Vzz_1e21_V_per_m2": -5.19, "asymmetry": 0.0, "isotope": "105Pd", "quadrupole_coupling_size_MHz": 82.9, "highest_NQR_line_MHz": 24.9}, "Ge1": {"Vzz_1e21_V_per_m2": -7.56, "asymmetry": 0.0, "isotope": "73Ge", "quadrupole_coupling_size_MHz": 35.9, "highest_NQR_line_MHz": 5.98}, "Ge2": {"Vzz_1e21_V_per_m2": -8.57, "asymmetry": 0.0, "isotope": "73Ge", "quadrupole_coupling_size_MHz": 40.6, "highest_NQR_line_MHz": 6.77}, "Ge3": {"Vzz_1e21_V_per_m2": 3.38, "asymmetry": 0.97, "isotope": "73Ge", "quadrupole_coupling_size_MHz": 16.0, "highest_NQR_line_MHz": 2.46}}}, "structure": {"cell": {"a": 4.073, "c": 11.27}, "sites": [["Y", "2g", 0, 0.5, 0.2483], ["Mg", "1a", 0, 0, 0], ["Pd", "1b", 0.5, 0.5, 0], ["Pd", "2g", 0, 0.5, 0.6349], ["Ge", "1c", 0.5, 0.5, 0.5], ["Ge", "1d", 0, 0, 0.5], ["Ge", "2g", 0, 0.5, 0.8516]], "relaxed_in": "r²SCAN", "starting_structure": "a calculated one from the Alexandria database"}, "ground_state": {"method": "r²SCAN", "program": "our DFT code", "energy_above_hull_meV_per_atom": 40, "magnetic_order": "none"}, "notes_on_the_results": {"notes": ["The gradient at Pd1 and Pd2 is what is left of large parts that cancel. In our repeats of gradients over 0.3 × 10²¹ V/m² that passed our other checks, our DFT code's and VASP's sizes differed by over a quarter at 3 of 36 sites of Pd and 12 of 55 of Pt.", "At Y, Pd1, Pd2, Ge1, Ge2 and Ge3, a coarser mesh of k-points may change the gradient by up to a quarter, or by 0.04 × 10²¹ V/m² where it is small.", "Where the asymmetry is near 1, Vzz's sign and axis say little."]}, "run_times": {"this_property": ["Our DFT code, r²SCAN single point with electric field gradients (10 atoms, 1,960 k-points): 25 s on 16 vCPUs (AMD EPYC).", "Our DFT code, r²SCAN single point with electric field gradients (10 atoms, 968 k-points): 44 s on 4 vCPUs (AMD EPYC).", "Together these used 9.6 vCPU-minutes."]}}